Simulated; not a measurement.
{"formula": "Dy3GaO6", "space_group": "Cmc2_1", "property": "large polarons", "method": {"name": "r²SCAN, by Fröhlich's model and Feynman's solution of it, from the band masses, the Born charges and the vibrations at Γ", "program": "our DFT code", "known_error": "In our tests on six simple semiconductors and halides, the electrons' coupling lay within 20% of the value that follows from measurements in five (listed by Devreese, arXiv:cond-mat/0004497) and was half of it in CuCl (whose measured phonon we took from memory), and holes, edges of d or f bands and compounds of Pb, Bi or Po weren't tested; none of those tests used our PAW files with 4f in the core."}, "notes": ["With 4f held in the core, the band edges are those of the other electrons, and the real crystal may have a 4f level between them.", "Masses are in electron masses, at the polar phonons' energy from each band edge, and α is the Fröhlich coupling. The model leaves out short-range forces, which can trap a carrier whatever its α.", "Here k is in the reciprocal vectors of the cell that is given.", "The remaining notes are on the crystal's structure and ground state.", "Dy is calculated as trivalent, with its 4f electrons held in the core, so their moment and levels are left out. Its PAW file is pslibrary's, regenerated with an added f projector that was set by agreement with VASP.", "The gap in r²SCAN is usually too narrow, but the 4f levels that are left out, above all Pr's and Tb's, can really lie inside a wide gap, and make the real one narrower still."], "values": {"electron_frohlich_coupling": 1.78, "electron_polaron_binding_meV": 121, "electron_polaron_mass_m_e": 0.65, "hole_frohlich_coupling": 4.74, "hole_polaron_binding_meV": 335, "hole_polaron_mass_m_e": null, "mean_longitudinal_polar_phonon_meV": 66}, "structure": {"cell": {"a": 8.828, "b": 11.065, "c": 5.399}, "sites": [["Dy", "4a", 0, 0.1023, 0], ["Dy", "8b", 0.1929, 0.3948, 0.0479], ["Ga", "4a", 0, 0.3069, 0.5787], ["O", "4a", 0, 0.284, 0.2423], ["O", "4a", 0, 0.4611, 0.7208], ["O", "8b", 0.1603, 0.0163, 0.2748], ["O", "8b", 0.158, 0.2365, 0.7567]], "relaxed_in": "r²SCAN", "starting_structure": "a measured one from the Crystallography Open Database"}, "ground_state": {"method": "r²SCAN", "program": "our DFT code", "energy_above_hull_meV_per_atom": 0, "magnetic_order_without_4f_moments": "none"}, "notes_on_the_results": {"notes": ["ε∞ is 3.88 and ε₀ is 13.3, and 1/ε∞ − 1/ε₀, as a mean over directions, is 0.182. The longitudinal polar modes that screen most lie between 52 and 84 meV.", "Electrons, at Γ: the conductivity mass is 0.46, and α uses ⟨√m⟩² = 0.45. Summed over the polar modes, α is 1.78, and with a mean phonon of 66 meV the length √(ħ/2mω) is 11.3 Å. The polaron is bound by 121 meV, and its mass is 0.65.", "Holes, at the zone-boundary point k = (0, 1, 0): the conductivity mass is 2.1, and α uses ⟨√m⟩² = 3.1. Summed over the polar modes, α is 4.74, and with a mean phonon of 66 meV the length √(ħ/2mω) is 4.3 Å. The polaron is bound by 335 meV, and its mass is 15. With the band's anisotropy, the coupling adds to the polaron's mass, to first order, as α = 7.47 would in a round band. By direction and band, the masses run from about 0.69 to 14 or more, so one mass stands for them only roughly. The polaron's mass counts as no value, since at so strong a coupling it rises steeply with any error in α, and the carrier may trap itself. Many carriers would lie further from the edge than the band was followed, so the conductivity mass and the polaron's mass are rough.", "Each band within 0.12 eV of an edge is calculated out to 0.4 Å⁻¹ from it, and interpolated smoothly between the calculated directions. The conductivity mass is from the carriers' mean squared speed in those bands, by Boltzmann's weights. Their kT is set to two fifths of the phonons' energy, so that a parabolic band's current would be carried at that energy.", "For the coupling and the range of masses, a band is taken as a parabola in each direction, which understates α and the polaron's mass where it flattens further out. Where it doesn't reach the phonons' energy, the parabola is fitted where it comes nearest to that, and is rough. In the coupling, a split-off band counts by its Boltzmann factor at 300 K, or is left out if it's over 0.04 eV away and flat in some direction. A polaron's mass is the conductivity mass times the factor that Feynman's whole solution gives for the ellipsoid that best fits its band."]}, "run_times": {"this_property": ["Our DFT code, r²SCAN DFPT Γ-point phonons, permittivity and Born charges with their ground state (20 atoms, 48 k-points, 96-point k-mesh for the field's response in a reduced basis): 1.7 min on one H100 GPU.", "Our DFT code, r²SCAN single point with band energies, 2 runs (20 atoms, 48 k-points, bands at 56 k-points): 9 to 14 s each on 16 vCPUs (AMD EPYC).", "Together these used 6.1 vCPU-minutes and 1.7 min of an H100."]}}